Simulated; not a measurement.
{"formula": "BaTi3Nb4O17", "space_group": "Cmcm", "property": "band gap under pressure", "method": {"name": "r²SCAN, from cells of slightly less and more volume with the shape and atoms relaxed, at 0 K", "program": "dft", "known_error": "In our tests of r²SCAN on nine mostly stiff crystals without moments, the gap's dE/d ln V was on average 1.0 eV from the measured one and its dE/dP 7 meV per GPa, though a soft crystal's error per GPa can be many times that."}, "notes": ["The remaining notes are on the crystal's structure and ground state.", "The gap in r²SCAN is typically 20 to 30% too narrow, by our tests."], "caution": "Some of these results are doubtful; see the notes after them.", "structure": {"cell": {"a": 6.643, "b": 8.989, "c": 21.179}, "sites": [["Ba", "4c", 0, 0.476, 0.25], ["Ti", "4a", 0, 0, 0], ["Ti", "8f", 0, 0.3868, 0.5563], ["Nb", "8f", 0, 0.1557, 0.6596], ["Nb", "8f", 0, 0.2355, 0.1052], ["O", "4c", 0, 0.7973, 0.25], ["O", "8f", 0, 0.0482, 0.1633], ["O", "8f", 0, 0.1674, 0.5628], ["O", "8f", 0, 0.3849, 0.6398], ["O", "8f", 0, 0.394, 0.043], ["O", "16h", 0.1949, 0.1115, 0.0506], ["O", "16h", 0.2034, 0.3181, 0.158]], "relaxed_in": "r²SCAN", "starting_structure": "a calculated one from the Open Quantum Materials Database"}, "values": {"gap_slope_with_pressure_meV_per_GPa": 3.2, "gap_slope_with_log_volume_eV": -0.48, "least_direct_gap_slope_with_log_volume_eV": -1.03, "hydrostatic_bulk_modulus_GPa": 149}, "ground_state": {"method": "r²SCAN", "program": "dft", "energy_above_hull_meV_per_atom": 15, "band_gap_eV": 2.71, "magnetic_order": "none"}, "notes_on_the_results": {"notes": ["With 2% less and more volume (steps of 0.02 in ln V), and the shape and atoms relaxed, the pressure changes by +3.11 and −2.86 GPa, which is a bulk modulus of 149 GPa. Each 1% of volume changes a by 0.29%, b by 0.34% and c by 0.37%.", "The r²SCAN gap changes by +12 meV when squeezed and by −7 meV when stretched, so dE/d ln V is −0.48 eV and dE/dP is 3.2 meV per GPa. The two sides differ, so that slope is rough.", "The least direct gap changes by +21 meV when squeezed and by −20 meV when stretched, so its dE/d ln V is −1.03 eV and its dE/dP is 6.9 meV per GPa.", "Its elastic constants didn't settle whether the structure is mechanically stable, and these results are for it with its symmetry kept.", "A slope of under 1 eV in the volume is within the method's error, so even its sign is unsure."]}, "run_times": {"this_property": ["r²SCAN relaxation in a fixed cell, 6 runs (50 atoms, 72 k-points): from 50 s (4 steps) to 2.4 min (9 steps) on 16 vCPUs (AMD EPYC), summing to 8.9 min.", "r²SCAN single point with band energies, 3 runs (50 atoms, 16 k-points, bands at 27 k-points): 19 to 21 s each on 16 vCPUs (AMD EPYC), summing to 61 s.", "Together these used 2.6 vCPU-hours."]}}